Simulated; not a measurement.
{"formula": "C22H20CoN6O10", "space_group": "P-1", "property": "orbital make-up of the electronic states", "method": {"name": "r²SCAN+rVV10, with Löwdin's projections of the states", "program": "our DFT code", "known_error": "In our tests on 61 crystals, our DFT code and VASP agreed within 0.05 eV on a centre and 1 point on a share nine times in ten, but another choice of orbitals often changes a share by 10 to 60% of itself, and typically moves a centre by 0.1 eV, or by 0.3 for an early metal's d and 0.7 for a metal's p."}, "notes": ["Our DFT code projects the states on free atoms' orbitals, made orthogonal by Löwdin's method, and our own script averages over energy, so counts and shares are approximate.", "A shell's centre is the mean energy of the middle 80% of its filled states, over all its element's atoms, and its marks are the means around their 10% and 90% points. Its count includes its share of the bonds, so a formally empty shell has one too.", "Energies are from the valence-band top, and states are counted down to −12 eV. A shell may have gaps between its marks, so its centre is a mean and needn't be a level. Weight in a distant band can pull a mark far out, and the centre too.", "The shares of the highest filled and the lowest empty state are means over any states that are degenerate with them. Those within 0.3 eV can differ, since a flatter band nearby can outweigh that state.", "The rest of the states lies in shells that aren't named, such as most elements' outer s, or in no orbital, as between the atoms. Most metals' empty p shells aren't projected on, so their neighbours' counts and shares take in part of that weight.", "The remaining notes are on the crystal's structure and ground state.", "Without a U, the gap in r²SCAN+rVV10 of a compound with moments on an open d shell can be several times too narrow.", "r²SCAN+rVV10 can choose the wrong magnetic order, or give one to a crystal that really has none."], "caution": "Some of these results are doubtful; see the notes after them.", "values": {"filled_shells": {"Co 3d": {"electrons_per_atom": 7.2, "centre_eV": -1.85, "lower_mark_eV": -5.2, "upper_mark_eV": -0.1}, "C 2p": {"electrons_per_atom": 2.5, "centre_eV": -6.09, "lower_mark_eV": -10.4, "upper_mark_eV": -2.1}, "O 2p": {"electrons_per_atom": 4.7, "centre_eV": -5.08, "lower_mark_eV": -9.4, "upper_mark_eV": -2.4}, "N 2p": {"electrons_per_atom": 3.5, "centre_eV": -5.71, "lower_mark_eV": -10.7, "upper_mark_eV": -2.3}, "H 1s": {"electrons_per_atom": 0.6, "centre_eV": -7.61, "lower_mark_eV": -11.3, "upper_mark_eV": -4.2}}, "shares_within_0.3_eV_of_the_valence_band_top_percent": {"Co 3d": 94, "C 2p": 3, "O 2p": 2, "N 2p": 1, "the rest": 1}, "shares_within_0.3_eV_of_the_conduction_band_bottom_percent": {"Co 3d": 48, "C 2p": 38, "N 2p": 9, "O 2p": 3, "the rest": 2}, "shares_of_the_highest_filled_state_percent": {"Co 3d": 91, "C 2p": 4, "O 2p": 2, "N 2p": 1, "the rest": 1}, "shares_of_the_lowest_empty_state_percent": {"C 2p": 76, "N 2p": 19, "O 2p": 2, "the rest": 4}, "other_spins_edge_below_the_valence_band_top_eV": 0.52, "other_spins_edge_above_the_conduction_band_bottom_eV": 0.0, "top_and_bottom_have_opposite_spins": true}, "structure": {"cell": {"a": 4.912, "b": 6.427, "c": 18.702, "alpha": 80.95, "beta": 82.6, "gamma": 70.05}, "sites": [["Co", "1a", 0, 0, 0], ["C", "2i", 0.0532, 0.704, 0.1329], ["C", "2i", 0.0635, 0.0785, 0.4984], ["C", "2i", 0.1026, 0.4603, 0.2603], ["C", "2i", 0.1406, 0.6355, 0.2029], ["C", "2i", 0.1155, 0.373, 0.9106], ["C", "2i", 0.187, 0.1208, 0.5589], ["C", "2i", 0.2063, 0.9893, 0.6265], ["C", "2i", 0.2832, 0.9167, 0.1536], ["C", "2i", 0.298, 0.2979, 0.5506], ["C", "2i", 0.3374, 0.0365, 0.68], ["C", "2i", 0.4236, 0.3339, 0.6076], ["O", "2i", 0.0395, 0.6654, 0.7562], ["O", "2i", 0.1648, 0.2692, 0.9734], ["O", "2i", 0.198, 0.4322, 0.3192], ["O", "2i", 0.2039, 0.5333, 0.8834], ["O", "2i", 0.3802, 0.7902, 0.9522], ["N", "2i", 0.1447, 0.8798, 0.1032], ["N", "2i", 0.285, 0.7734, 0.2142], ["N", "2i", 0.4465, 0.2042, 0.6713], ["H", "2i", 0.0817, 0.1833, 0.4475], ["H", "2i", 0.109, 0.6159, 0.8073], ["H", "2i", 0.1233, 0.8509, 0.6381], ["H", "2i", 0.2869, 0.4055, 0.4994], ["H", "2i", 0.3461, 0.6689, 0.9324], ["H", "2i", 0.3867, 0.043, 0.1463], ["H", "2i", 0.3856, 0.7696, 0.2627], ["H", "2i", 0.3569, 0.9345, 0.7324], ["H", "2i", 0.5118, 0.4691, 0.6036], ["H", "2i", 0.5518, 0.7352, 0.9805]], "relaxed_in": "r²SCAN+rVV10", "starting_structure": "a measured one from the Crystallography Open Database"}, "ground_state": {"method": "r²SCAN+rVV10", "program": "our DFT code", "energy_above_hull_meV_per_atom": 177, "magnetic_order": "ferromagnetic", "kind_of_order_is_decided_in_this_method": false}, "notes_on_the_results": {"notes": ["What a shell has below the lowest energy that is counted, as in the 2s bands of N, O and F, is left out, so its count can be short. That limit may run through a band here, so the marks and centres of C 2p, N 2p and H 1s may depend on it.", "The remaining notes are on the crystal's structure and ground state.", "Its volume ends 7% smaller than in the measured structure from which it began. The calculation leaves out thermal and zero-point expansion.", "The magnetic order is undecided, since the lowest states are too close to rank with confidence.", "The magnetic order is in doubt, since the runs that ranked the orders may have filled the orbitals differently."]}, "run_times": {"this_property": ["Our DFT code, r²SCAN+rVV10 single point with density of states (59 atoms, 90 k-points, 360-point k-mesh for the density of states, spin-polarised): 17 min on 16 vCPUs (Intel Xeon)."]}}